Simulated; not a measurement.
{"formula": "ZnSe", "space_group": "F-43m", "property": "point defect", "of": {"defect": "Fe on Zn's site"}, "method": {"name": "DD-RSH-CAM supercell at one k-point, with the atoms relaxed from where r²SCAN left them after a search in PBEsol, and corrected for its size, with r²SCAN's changes of energy in a larger supercell of 128 atoms", "program": "VASP 6.6.1, with our DFT code for the band gap and the permittivities, and pydefect 0.10.1 for the correction", "known_error": "Only four levels of V to Ni in semiconductors were checked, which were 0.5 eV from measured ones on average and up to 1.2; those tests had no larger supercell and no relaxation in the hybrid. This method failed a later check on 3d metals on a host atom's site, though it would have passed without the cases in Ge. It missed 4 of 13 measured levels, and we allowed at most a fifth. With each missed one put at a band edge, it was off by 27% of the gap on average, and a guess of mid-gap by 28%. That leaves out 32 more, which it hadn't settled or hadn't been run for. Of the 8 in hosts other than Ge it missed 1, and was off by 19%, against that guess's 23%."}, "notes": ["VASP then relaxed the perfect cell and five of the defect's structures in DD-RSH-CAM, on the same lattice. The perfect cell's atoms hardly moved. The valence-band top is the perfect cell's highest level, moved by r²SCAN's step from its k-point to the true top, and the gap of 3.1 eV is DD-RSH-CAM's by our DFT code. DD-RSH-CAM's share of exact exchange falls from 100% at short range to 16% at long range, which is the inverse of the crystal's electronic permittivity, and is half way between at 0.4 Å.", "Where Fe has a partly filled d or f shell, its levels are less sure, since its starting structures and spins come from semilocal functionals, and a hybrid too can misplace such a shell.", "An electron that might trap itself beside it wasn't sought. Only the nearest neighbours are listed, so longer bonds may be left out.", "The remaining notes are on the crystal's structure and ground state.", "The gap in r²SCAN is typically 20 to 30% too narrow, by our tests."], "values": {"host_band_gap_eV": 3.06, "stable_charges": [1, 0], "transition_levels": [{"charges": "+1/0", "above_valence_band_eV": 0.61, "below_conduction_band_eV": 2.44}], "capture_of_a_carrier": {"charge_before": 1, "captures": "electron", "zero_phonon_line_eV": 2.44, "relaxation_energy_eV": 0.13, "mean_phonon_energy_meV": null, "huang_rhys_factor": null, "classical_barrier_to_nonradiative_capture_eV": null, "emission_peak_if_radiative_eV": 2.31, "emission_width_at_300_K_eV": 0.2}}, "measured": ["Measured on ZnSe (F-43m): defect level above the valence band 1.1 eV (for Fe, donor (0/+), substitutional on cation site).", "Measured on ZnSe (F-43m): defect level above the valence band 1.25 eV (for Fe, donor (0/+), substitutional on cation site)."], "structure": {"cell": {"a": 5.666}, "sites": [["Zn", "4a", 0, 0, 0], ["Se", "4c", 0.25, 0.25, 0.25]], "relaxed_in": "r²SCAN", "starting_structure": "a measured one from the Crystallography Open Database"}, "ground_state": {"method": "r²SCAN", "program": "our DFT code", "energy_above_hull_meV_per_atom": 0, "magnetic_order": "none"}, "notes_on_the_results": {"notes": ["Charges from +2 to −2 were calculated, in a supercell of 54 atoms whose images lie 12.0 Å apart. There, at one mean-value k-point, away from Γ, VASP relaxed 25 defect structures with PBEsol, and then, with r²SCAN, the best at each charge that the defect held. A relaxation stops, often at its first step in the second functional, once it is predicted to gain under 4 meV more in the first or 8 meV in the second, and that gain is counted. One that runs out of steps may have up to 50 meV left. The size correction (after Kumagai and Oba) uses a static permittivity of 9.5.", "With r²SCAN, VASP also relaxed the states that are stable or nearly so in a larger supercell, of 128 atoms whose images lie 16.0 Å apart, and corrected them likewise. That changed their energies by −0.01 eV at +1, 0.00 eV at 0 and −0.01 eV at −1. DD-RSH-CAM wasn't run in that cell, and its energies at those charges are given the same changes.", "As the Fermi level rises through the gap, the defect's charge goes from +1 to 0. (+1/0) lies 0.61 eV above the valence-band top and 2.44 eV below the conduction-band bottom. No negative state was found to be stable in the gap.", "Counting from the valence-band top, the study from r²SCAN's energies, in HSE06's gap of 2.4 eV, has (+1/0) at 0.76 eV; (0/−1) at 2.37 eV. That puts (+1/0) 1.66 eV and (0/−1) 0.04 eV below HSE06's conduction-band bottom.", "At a charge of 0, with four unpaired electrons and 99% of the atoms' spin on one Fe, it has 4 Se at 2.50 Å, where Zn had 4 Se at 2.45 Å. At a charge of +1, with five unpaired electrons and 91% of the atoms' spin on one Fe, it has 4 Se at 2.43 Å, where Zn had 4 Se at 2.45 Å.", "In DD-RSH-CAM some of the charge is in a band at a charge of +2, so that state is left out.", "The defect's own relaxation in DD-RSH-CAM gained 0.00 eV at +1, 0.02 eV at 0 and 0.01 eV at −1.", "At a charge of +1 the defect can capture an electron from the conduction-band bottom, which frees 2.44 eV. The atoms then move, by 1.8 amu^½ Å in mass-weighted distance, and give 0.13 eV to phonons, so the emission peaks at 2.31 eV. Of that relaxation, 0.10 eV is the correction for the cell's size, mostly for the ions' polarisation beyond it. The motion and its forces are only those within the cell. They relax too little within the cell for the phonons' energy to be told from noise, but by a classical estimate the band is 0.20 eV wide at half its height at 300 K. As it came, that energy is 67 meV, for a Huang–Rhys factor of 2.0, which is only for information. The two states' parabolas cross 10.0 eV up, which is the classical barrier to capture without light. Any error in DD-RSH-CAM's gap passes into these energies. This isn't the light of a transition within Fe's own d or f shells, which wasn't calculated. With so little relaxation the barrier can't be told from noise either. This hybrid's light wasn't checked against measurement.", "The functionals r²SCAN, HSE06 and DD-RSH-CAM agree that this defect can turn positive (a donor level), but not on whether it can also turn negative (an acceptor level): in r²SCAN it is stable at a charge of +1, 0 and −1; in HSE06 and DD-RSH-CAM at +1 and 0. A level counts here however deep it is, and needn't dope the crystal. The one level that can be compared is (+1/0): r²SCAN, HSE06 and DD-RSH-CAM put it 31%, 14% and 20% of the way up their gaps, and differ by 17% of the gap. These results aren't independent: each hybrid starts from r²SCAN's structures and spins and tries no other charge, and r²SCAN takes HSE06's band edges.", "Across a series of dopants on Zn's site in this crystal, r²SCAN, HSE06 and DD-RSH-CAM mostly agree on the trend of the levels that all three give as values. Among 9 dopants, 42 pairs of those levels have the same charges and lie at least 5% of the gap apart in some functional, and all three put 40 of these pairs in the same order. That leaves out any level that one of them doesn't settle, on which they may agree less. On whether a dopant can turn positive, negative, both or neither anywhere in the gap, they agree for 8 of the 11 whose stable charges all three give."]}, "run_times": {"this_property": ["Our DFT code, r²SCAN DFPT permittivity and Born charges with their ground state (2 atoms, 7×7×7 k-mesh, 10×10×10 k-mesh for the density and further k-points of its own for the field's response): 10 s on 4 vCPUs (Intel Xeon).", "Our DFT code, RPA@r²SCAN dielectric matrix at one q-point with its ground state (2 atoms, 2×2×2 k-mesh, 408 empty bands, 150 eV screening cutoff): 2 s on 4 vCPUs (AMD EPYC).", "Our DFT code, DD-RSH-CAM single point (2 atoms, 6×6×6 k-mesh): 6 s on 16 vCPUs (AMD EPYC).", "Our DFT code, r²SCAN single point (2 atoms, 6×6×6 k-mesh): 4 s on 4 vCPUs (Intel Xeon).", "Our DFT code, HSE06 single point (2 atoms, 6×6×6 k-mesh): 4 s on 16 vCPUs (Intel Xeon).", "Our DFT code, r²SCAN single point with band energies (2 atoms, 7×7×7 k-mesh, bands at 4 k-points): 4 s on 4 vCPUs (Intel Xeon).", "Our DFT code, r²SCAN DFPT Γ-point phonons, permittivity and Born charges with their ground state (2 atoms, 7×7×7 k-mesh, 10×10×10 k-mesh for the density and further k-points of its own for the field's response): 21 s on 4 vCPUs (Intel Xeon).", "pydefect, finite-size charge corrections, 33 runs: 2 to 3 s each on 4 vCPUs, summing to 72 s.", "Its runs, timed or not, include those on the perfect crystal, and the semilocal search for the defect's structures."]}}